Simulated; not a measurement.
{"formula": "GaAlSb2", "space_group": "P-4m2", "property": "a dopant's or impurity's charge states, levels and formation energy", "of": {"defect": "K on Ga's site"}, "series": ["Guests on Ga's site in GaAlSb2 (P-4m2)", "K on Ga's site in different crystals"], "results": {"r²SCAN+rVV10": {"method": {"name": "r²SCAN+rVV10 supercell at one k-point, searched from several starting structures in PBEsol, corrected for its size, and set against HSE06's band edges, with the energies of the states that are stable or nearly so from a larger supercell of 96 atoms at four k-points", "program": "VASP 6.6.1 for the supercells and the alignment of the band edges, and our DFT code for the host's permittivities, gap in HSE06 and competing phases, with our own scripts for the search, the relaxations and the size correction", "known_error": "As it's run here, against 16 measured levels of s and p elements on a site (12 in Si or Ge), this method was 0.09 eV off on average, or 7% of the gap (34% at worst), where guessing mid-gap is 31% off. That passed our mark. It gave no value for 2 more. The tests of the method as it's run here weren't blind: the calculation, and our rules for which values count, were refined after results on those cases had been seen, though nothing was fitted to them. Formation energies were checked only for 8 interstitial 3d metals in Si, and were 0.43 eV (16%) from measured ones on average, and mostly too low.", "formation_energies": "They are VASP's, all shifted by under 0.01 eV, which is our DFT code's difference from it on single points at a charge of 0, each with its own elements. That is because VASP's PAW files here are lighter."}, "values": {"host_band_gap_in_HSE06_eV": 1.09, "stable_charges": [0, -2], "further_charges_may_be_stable": true, "transition_levels": [{"charges": "0/-2", "above_valence_band_eV": 0.56, "below_conduction_band_eV": 0.53}], "formation_energy_with_fermi_level_at_valence_band_top_eV": {"0": 3.12, "-1": 3.81, "-2": 4.24}, "formation_energy_with_fermi_level_in_mid_gap_eV": 3.12, "growth_for_these_energies": {"favours_the_defect": "most", "chemical_potentials_from_elements_at_0_K_eV": {"K": -1.19, "Ga": -0.34}, "in_equilibrium_with": ["solid GaSb from the Materials Project", "solid AlSb from the Materials Project", "solid KGaSb₄ from the Materials Project", "solid K₂Al₂Sb₃ from the Materials Project"]}, "unpaired_electrons": {"0": 2, "-2": 0}}, "bader_charges": {"method": "Bader's partition of r²SCAN+rVV10's density in our DFT code, on VASP's structures and spins, in units of e. They are usually much smaller than formal charges.", "by_the_cell's_charge": {"0": {"guest": 0.73, "atom_that_it_replaces": 0.4, "nearest_neighbours": [{"element": "Al", "count": 2, "mean_charge": 1.82, "in_the_perfect_crystal": 1.84}, {"element": "Sb", "count": 4, "mean_charge": -1.2, "in_the_perfect_crystal": -1.12}]}, "−2": {"guest": 0.72, "atom_that_it_replaces": 0.4, "nearest_neighbours": [{"element": "Ga", "count": 1, "mean_charge": 0.27, "in_the_perfect_crystal": 0.4}, {"element": "Al", "count": 1, "mean_charge": 1.77, "in_the_perfect_crystal": 1.84}, {"element": "Sb", "count": 4, "mean_charge": -1.33, "in_the_perfect_crystal": -1.12}]}}}, "second_code": {"method": "Our DFT code repeated the stable states in r²SCAN+rVV10 as single points on VASP's structures and spins, with its own PAW files and its own energies of the elements. It then searched each for a lower electronic state, with the spin free and the atoms held. The structures, the band edges, any change in a larger supercell and any hydrogen-like estimate are taken from the first calculation, so those aren't checked.", "levels_above_valence_band": {"(0/−2)": {"VASP_eV": 0.56, "dft_eV": 0.57, "difference_as_percent_of_the_gap": 0.5}}, "formation_energy_from_the_elements_in_mid_gap": {"VASP_eV": 2.27, "dft_eV": 2.26, "difference_as_percent": -0.1}, "search_by_charge": {"0": "It found a state 0.14 eV below its first run, with opposed moments and no net spin.", "−2": "It found no state more than 0.05 eV lower."}}}, "HSE06": {"method": {"name": "HSE06 supercell at one k-point, with the atoms relaxed from where r²SCAN+rVV10 left them after a search in PBEsol, and also from where the other hybrid did, and corrected for its size, with r²SCAN+rVV10's changes of energy in a larger supercell of 96 atoms at four k-points", "program": "Our DFT code, after the semilocal runs in VASP 6.6.1, with our own scripts for the search, the relaxations and the size correction", "known_error": "As it's run here, against 18 measured levels of s and p elements on a site (13 in Si or Ge), this method was 0.08 eV off on average, or 9% of the gap (36% at worst), and mostly too high, where guessing mid-gap is 32% off. That passed our mark. The tests of the method as it's run here weren't blind: the calculation, and our rules for which values count, were refined after results on those cases had been seen, though nothing was fitted to them."}, "values": {"host_band_gap_eV": 1.09, "stable_charges": [0, -1, -2], "further_charges_may_be_stable": true, "transition_levels": [{"charges": "0/-1", "above_valence_band_eV": 0.53, "below_conduction_band_eV": 0.56}, {"charges": "-1/-2", "above_valence_band_eV": 0.54, "below_conduction_band_eV": 0.55}], "capture_of_a_carrier": {"charge_before": -1, "captures": "electron", "zero_phonon_line_eV": 0.55, "relaxation_energy_eV": 0.28, "mean_phonon_energy_meV": null, "huang_rhys_factor": null, "classical_barrier_to_nonradiative_capture_eV": null, "emission_peak_if_radiative_eV": null, "emission_width_at_300_K_eV": null}}}, "DD-RSH-CAM": {"method": {"name": "DD-RSH-CAM supercell at one k-point, with the atoms relaxed from where r²SCAN+rVV10 left them after a search in PBEsol, and also from where the other hybrid did, and corrected for its size, with r²SCAN+rVV10's changes of energy in a larger supercell of 96 atoms at four k-points", "program": "Our DFT code, after the semilocal runs in VASP 6.6.1, with our own scripts for the search, the relaxations and the size correction", "known_error": "As it's run here, against 16 measured levels of s and p elements on a site (13 in Si or Ge), this method was 0.10 eV off on average, or 10% of the gap (42% at worst), and mostly too high, where guessing mid-gap is 31% off. That passed our mark. It gave no value for 2 more. The tests of the method as it's run here weren't blind: the calculation, and our rules for which values count, were refined after results on those cases had been seen, though nothing was fitted to them."}, "values": {"host_band_gap_eV": 1.16, "stable_charges": [0, -1, -2], "further_charges_may_be_stable": true, "transition_levels": [{"charges": "0/-1", "above_valence_band_eV": 0.39, "below_conduction_band_eV": 0.77}, {"charges": "-1/-2", "above_valence_band_eV": 0.56, "below_conduction_band_eV": 0.6}], "capture_of_a_carrier": {"charge_before": -1, "captures": "electron", "zero_phonon_line_eV": 0.6, "relaxation_energy_eV": 0.28, "mean_phonon_energy_meV": null, "huang_rhys_factor": null, "classical_barrier_to_nonradiative_capture_eV": null, "emission_peak_if_radiative_eV": 0.32, "emission_width_at_300_K_eV": null}}}}, "agreement": "The functionals r²SCAN+rVV10, HSE06 and DD-RSH-CAM agree that this defect can turn negative (an acceptor level), but not on its charges: in r²SCAN+rVV10 it is stable at a charge of 0 and −2; in HSE06 and DD-RSH-CAM at 0, −1 and −2. A level counts here however deep it is, and needn't dope the crystal. Further charges may be stable in each. Of the levels that can be compared, (0/−1) differs most: HSE06 and DD-RSH-CAM put it 49% and 34% of the way up their gaps, and differ by 15% of the gap. These results aren't independent: the hybrids start from r²SCAN+rVV10's structures and spins, or from each other's, and try no other charge, and r²SCAN+rVV10 takes HSE06's band edges. At a charge of 0 their spins differ, with a net moment of 2 μB in r²SCAN+rVV10, 0 μB in HSE06 and 2 μB in DD-RSH-CAM.", "formation_energy_from_the_elements_in_mid_gap": {"about": "The guest comes from its element at 0 K, and any atom that it replaces returns to its own, so no compound limits their chemical potentials. The Fermi level is in the middle of HSE06's gap, and each method has its own lowest charge there. The elements have r²SCAN's structures and magnetic orders in each method, but for weak moments and moves worth under 0.05 eV, and any change that r²SCAN found in a larger supercell is added in each. Unless it's noted otherwise, the r²SCAN and rev-vdW-DF2 values are VASP's, shifted by our DFT code's difference from it on single points in r²SCAN. The HSE06 value comes from the same code and supercells as its levels, with no dispersion forces. The rev-vdW-DF2 value comes from single points in VASP on r²SCAN's structures and spins, at each charge within 0.5 eV of the lowest in r²SCAN. HSE06's and rev-vdW-DF2's formation energies haven't been checked against measurements. The charge in mid-gap is 0 in r²SCAN+rVV10, −2 in HSE06, −2 in rev-vdW-DF2.", "r²SCAN+rVV10": {"program": "VASP, shifted towards our DFT code", "charge": 0, "energy_eV": 2.26}, "HSE06": {"program": "our DFT code", "charge": -2, "energy_eV": 2.58, "by_charge_with_fermi_level_at_valence_band_top_eV": {"0": 2.59, "−1": 3.13, "−2": 3.67}}, "rev-vdW-DF2": {"program": "VASP, shifted towards our DFT code", "charge": -2, "energy_eV": 2.03}, "agreement": {"on_the_sign": "they agree", "spread_eV": 0.55, "spread_as_percent_of_the_mean_size": 24}}, "explaining_quantities": {"about": "These are for the first supercell, and the charges that came out stable, except those whose energy is only an estimate. Each functional relaxes from the last one's structure, and stops once it's predicted to gain under 8 meV more (16 in r²SCAN, after its first step), so distances may be a few hundredths of an Å off its own minimum, or still the last one's. One k-point can split bonds that should be equal, by as much as 6% for a soft centre in a narrow gap, and so a splitting of that size doesn't show a real distortion. A guest's move off its site may be false too. Orbitals are Kohn–Sham ones at the supercell's one k-point, which misses the band edges, and count from that functional's own valence-band top with no correction for the cell's charge, so they aren't transition levels. The nearest atoms needn't all be bonded.", "host_band_edges_on_r²SCAN+rVV10's_structure_with_the_mean_potentials_aligned": {"r²SCAN+rVV10": {"valence_band_top_eV": 0.0, "conduction_band_bottom_eV": 0.73}, "HSE06": {"valence_band_top_eV": -0.23, "conduction_band_bottom_eV": 0.86}}, "host_static_permittivity_in_r²SCAN_principal_values": [13.6, 13.6, 13.6], "r²SCAN+rVV10": {"moments_and_shares": "within VASP's atomic spheres", "nearest_atoms_of_the_replaced_atom_Å": {"Sb": [2.65, 2.65, 2.65, 2.65]}, "by_charge": {"0": {"nearest_atoms_Å": {"Sb": [3.08, 3.09, 3.26, 3.3], "Al": [3.74, 3.76, 3.81]}, "guest_off_its_site_Å": 1.13, "largest_move_of_a_host_atom_Å": 0.98, "the_cell's_moment_μB": 2, "moment_on_the_guest_μB": 0.06, "highest_filled_orbital": {"eV": 0.03, "percent_on_the_guest": 2}, "lowest_empty_orbital": {"eV": 0.15, "percent_on_the_guest": 9}}, "-2": {"nearest_atoms_Å": {"Sb": [3.08, 3.11, 3.16, 3.34], "Ga": [3.35], "Al": [3.74]}, "guest_off_its_site_Å": 1.25, "largest_move_of_a_host_atom_Å": 1.51, "the_cell's_moment_μB": 0, "highest_filled_orbital": {"eV": 0.06, "percent_on_the_guest": 3}, "lowest_empty_orbital": {"eV": 1.53, "percent_on_the_guest": 1}}}}, "HSE06": {"moments_and_shares": "Hirshfeld's and Voronoi's, in our DFT code", "nearest_atoms_of_the_replaced_atom_Å": {"Sb": [2.65, 2.65, 2.66, 2.66]}, "by_charge": {"0": {"nearest_atoms_Å": {"Sb": [3.07, 3.07, 3.25, 3.29], "Al": [3.75, 3.76]}, "guest_off_its_site_Å": 1.1, "largest_move_of_a_host_atom_Å": 0.93, "the_cell's_moment_μB": 0, "highest_filled_orbital": {"eV": -0.15, "percent_on_the_guest": 3}, "lowest_empty_orbital": {"eV": 0.66, "percent_on_the_guest": 5}}, "-1": {"nearest_atoms_Å": {"Sb": [3.11, 3.13, 3.28, 3.31], "Ga": [3.64, 3.75], "Al": [3.74, 3.77]}, "guest_off_its_site_Å": 1.21, "largest_move_of_a_host_atom_Å": 1.08, "the_cell's_moment_μB": 1, "moment_on_the_guest_μB": 0.04, "highest_filled_orbital": {"eV": 0.17, "percent_on_the_guest": 5}, "lowest_empty_orbital": {"eV": 0.65, "percent_on_the_guest": 4}}, "-2": {"nearest_atoms_Å": {"Sb": [3.1, 3.11, 3.15, 3.3], "Ga": [3.38], "Al": [3.74]}, "guest_off_its_site_Å": 1.21, "largest_move_of_a_host_atom_Å": 1.5, "the_cell's_moment_μB": 0, "highest_filled_orbital": {"eV": 0.04, "percent_on_the_guest": 3}, "lowest_empty_orbital": {"eV": 1.91, "percent_on_the_guest": 1}}}}, "DD-RSH-CAM": {"moments_and_shares": "Hirshfeld's and Voronoi's, in our DFT code", "nearest_atoms_of_the_replaced_atom_Å": {"Sb": [2.66, 2.66, 2.66, 2.66]}, "by_charge": {"0": {"nearest_atoms_Å": {"Sb": [3.1, 3.11, 3.24, 3.26], "Al": [3.74, 3.76, 3.82, 3.87]}, "guest_off_its_site_Å": 1.11, "largest_move_of_a_host_atom_Å": 0.97, "the_cell's_moment_μB": 2, "moment_on_the_guest_μB": 0.09, "highest_filled_orbital": {"eV": 0.04, "percent_on_the_guest": 2}, "lowest_empty_orbital": {"eV": 0.45, "percent_on_the_guest": 6}}, "-1": {"nearest_atoms_Å": {"Sb": [3.11, 3.13, 3.27, 3.29], "Ga": [3.62, 3.74], "Al": [3.74, 3.75]}, "guest_off_its_site_Å": 1.23, "largest_move_of_a_host_atom_Å": 1.09, "the_cell's_moment_μB": 1, "moment_on_the_guest_μB": 0.04, "highest_filled_orbital": {"eV": 0.16, "percent_on_the_guest": 5}, "lowest_empty_orbital": {"eV": 0.7, "percent_on_the_guest": 4}}, "-2": {"nearest_atoms_Å": {"Sb": [3.09, 3.1, 3.14, 3.27], "Ga": [3.36], "Al": [3.73]}, "guest_off_its_site_Å": 1.22, "largest_move_of_a_host_atom_Å": 1.51, "the_cell's_moment_μB": 0, "highest_filled_orbital": {"eV": 0.04, "percent_on_the_guest": 3}, "lowest_empty_orbital": {"eV": 1.9, "percent_on_the_guest": 1}}}}}, "structure": {"host": {"relaxed_in": "r²SCAN+rVV10", "relaxed_by": "our DFT code", "cell": {"a": 4.338, "c": 6.129}, "sites": [["Ga", "1a", 0, 0, 0], ["Al", "1c", 0.5, 0.5, 0.5], ["Sb", "2g", 0, 0.5, 0.2487]], "starting_structure": "an ordered model of a disordered alloy, made by putting other elements into a structure from the Materials Project or the Crystallography Open Database and relaxing it with the learned potential PET-OMat"}, "defect_in_r²SCAN+rVV10": {"supercell_vectors_Å": [[-4.338, -8.677, -6.129], [4.338, -8.677, 6.129], [-8.677, 4.338, 6.129]], "the_16_nearest_atoms_from_the_guest_by_charge_Å": {"0": [["Sb", -0.09, 2.94, 0.94], ["Sb", -0.08, -2.96, 0.89], ["Sb", 1.96, -0.05, -2.61], ["Sb", -2.1, -0.05, -2.54], ["Al", 2.19, 2.23, 2.04], ["Al", 2.2, -2.29, 2.02], ["Al", -2.39, 2.18, 2.01], ["Al", -2.38, -2.28, 2.01], ["Sb", 2.07, -0.03, 3.44], ["Sb", -2.24, -0.05, 3.46], ["Ga", 4.14, -0.02, -1.18], ["Ga", -0.04, 4.39, -1.21], ["Ga", -4.37, -0.04, -1.26], ["Ga", -0.01, -4.47, -1.2], ["Sb", 4.24, 2.13, 0.38], ["Sb", 4.26, -2.21, 0.35]], "-2": [["Sb", -0.18, -2.18, 2.17], ["Sb", 2.09, 1.38, -1.86], ["Sb", -2.29, 1.27, -1.76], ["Sb", -0.08, 3.08, 1.28], ["Ga", -0.14, -3.34, -0.22], ["Al", 2.09, -1.04, 2.92], ["Al", -2.41, -0.99, 2.92], ["Al", 2.09, -0.82, -3.3], ["Sb", 2.03, -3.04, -1.77], ["Al", -2.39, -0.89, -3.23], ["Sb", -2.3, -3.09, -1.72], ["Ga", 4.2, 1.25, -0.32], ["Sb", 4.17, -0.92, 1.25], ["Ga", -4.47, 1.23, -0.32], ["Sb", -4.49, -0.93, 1.27], ["Sb", -0.18, -1.01, -4.73]]}}}, "notes": {"on all the methods": ["Charges from 0 to −2 were calculated, in a supercell of 48 atoms whose images lie 11.5 Å apart. There, at one mean-value k-point, away from Γ, VASP relaxed 46 defect structures with PBEsol, and then, with r²SCAN+rVV10, the best at each charge that the defect held. A relaxation stops, often at its first step in the second functional, once it is predicted to gain under 4 meV more in the first or 8 meV in the second (16 after its first step), and that gain is counted. One that runs out of steps may have up to 50 meV left. The size correction (after Kumagai and Oba) uses a static permittivity of 13.6. Of the structures in PBEsol, 28 began from random distortions, at charges of 0, −1 and −2. Where PBEsol left other forms near the best there, the lowest few were relaxed in r²SCAN+rVV10 too. Last, six in PBEsol began from the best structure of a nearby charge. That stage found no clearly lower state that is counted. Since the first supercell's size can decide between close structures, one more of them, at a charge of −2, was relaxed in r²SCAN+rVV10 in a larger one too. No clearly lower state came of that.", "No run was made at a positive charge, since the search stops where PBEsol shows no level of the defect's own for more holes, so such a state isn't ruled out.", "Only the nearest neighbours are listed, so longer bonds may be left out.", "Every value leaves out spin–orbit coupling, which in r²SCAN+rVV10 narrows the host's gap by 0.21 eV (28%).", "The host was relaxed with its symmetry kept. On a coarser k-mesh that both codes took, VASP's gap with the supercell's PAW files differs from our DFT code's in HSE06 by +0.032 eV (+2.9%), and in DD-RSH-CAM by +0.132 eV (+11.2%). The conduction-band bottom is set by our DFT code's gap, so depths below it from VASP's cells would change by as much against VASP's own.", "DD-RSH-CAM's share of exact exchange comes from the electronic permittivity in r²SCAN, and wasn't made self-consistent. Fitted to the screening in the random-phase approximation on r²SCAN's bands, its inverse range is 1.15 Å⁻¹.", "The search can still miss a lower structure. In 91 settled defects of a random sample, twelve further random starting structures at each charge that they held lowered the least energy at some Fermi level by over 0.1 eV in 11, in r²SCAN's first supercell. The median of those falls was 0.4 eV (17% of the gap), and the largest 1.9 eV. Counting unstable charges too, 27 of 424 states fell by over 0.1 eV. This record's values include no such further random structures.", "To scale any error here, 0.1 eV is 9.1% of this crystal's gap in HSE06. The tests and other runs of ours that the methods' notes cite mostly used earlier builds of the programs."], "on r²SCAN+rVV10": ["At a charge of 0, r²SCAN+rVV10 in our DFT code has a state with opposed moments and no net spin that lies 0.14 eV lower on the same structure. It has a carrier in a wide orbital, which that functional's narrow gap favours, so it may be false.", "Aligned by the mean electrostatic potential, HSE06's valence-band top lies 0.23 eV below r²SCAN+rVV10's, and its conduction-band bottom 0.13 eV above r²SCAN+rVV10's, whose gap is 0.73 eV with the supercell's settings. Unless it is said below, a deep level stays put while those edges move, so its depth changes by that edge's shift.", "With r²SCAN+rVV10, VASP also relaxed the states that are stable or nearly so in a larger supercell, of 96 atoms whose images lie 15.0 Å apart, and corrected them likewise. That changed their energies by +0.07 eV at 0, +0.12 eV at −1 and +0.08 eV at −2. In that cell they and the perfect crystal were last relaxed with four k-points in place of one, which by itself changed their energies by up to 0.06 eV, except that a state with a trapped or a widely spread carrier kept one, and takes that change from a state without it. The results include those changes, while the structures and the relaxation that follows a capture are the first cell's. Any other charge takes the change of the nearest one that was repeated. Counting from the valence-band top, the first cell alone gave (0/−2) at 0.56 eV.", "The level (0/−2) takes more than one electron at once (negative U), and there the charge −1 lies 0.13 eV higher.", "At a charge of −2, it has 4 Sb at 3.08 to 3.34 Å, 1 Ga at 3.35 Å and 1 Al at 3.74 Å, where Ga had 4 Sb at 2.65 Å, and lies 1.3 Å off the site, and one Sb atom has moved 1.5 Å away from the defect's site. At a charge of 0, with two unpaired electrons and 51% of the atoms' spin on two Sb, it has 4 Sb at 3.08 to 3.30 Å and 2 Al at 3.74 to 3.76 Å, where Ga had 4 Sb at 2.65 Å, and lies 1.1 Å off the site, and 2 Sb atoms have moved 0.9 to 1.0 Å away from the defect's site.", "These energies put the crystal 4 meV per atom above its competing phases of other formulas, which is within the functional's error, so it is taken as level with them, which narrows the chemical potentials' range or fixes them.", "The following capture's numbers are only for information, and aren't settled, since a carrier has a wide orbital, which so small a cell confines. At a charge of −1 the defect can capture an electron from the conduction-band bottom, which frees 0.66 eV. The atoms then move, by 11.6 amu^½ Å in mass-weighted distance. Any error in HSE06's gap passes into these energies. So this capture's relaxation probably includes a step from one well to another, which one pair of parabolas doesn't describe, and no phonon energy, Huang–Rhys factor, barrier or width is given. This capture is at the level (−1/−2), 0.43 eV above the valence-band top and 0.66 eV below the conduction-band bottom. That isn't among the levels above, since the state at a charge of −1 misses being stable by 0.13 eV where it comes nearest. In that state, with one unpaired electron and 52% of the atoms' spin on two Sb, it has 4 Sb at 3.10 to 3.33 Å, 2 Ga at 3.60 to 3.73 Å and 2 Al at 3.72 Å, where Ga had 4 Sb at 2.65 Å, and lies 1.3 Å off the site, and 2 Sb atoms have moved 0.9 to 1.1 Å away from the defect's site.", "The supercell's shape and volume were held, and the strain around this K reaches its images, so the formation energies may be too high or too low.", "The chemical potentials rest on energies at 0 K in r²SCAN+rVV10, by our DFT code, of the elements, the host and any competing phases, each relaxed within its symmetry and searched for lower magnetic states in small cells. Those phases were picked from lists of known and predicted crystals by earlier calculations and learned potentials' estimates, so one may have been missed. Unmeasured cells that seem to be only the host with a little of the guest weren't counted."], "on HSE06": ["Our DFT code then relaxed the perfect cell and five of the defect's structures in HSE06, on the same lattice but without dispersion forces. The perfect cell's atoms moved by up to 0.01 Å, which gained 0.00 eV, and the defect's structures were given the same moves beforehand. The valence-band top and the gap of 1.09 eV are HSE06's by our DFT code for the crystal's own cell, whose atoms were relaxed likewise, but on a k-mesh and with its symmetry kept. That hardly changed the gap.", "At each structure's end our DFT code searched for a lower electronic state, with the net spin free. The atoms were held in that search, so it can miss a state that is lower only once they have moved. At a charge of 0 the state that counts is that search's, with opposed moments and no net spin, and lies 0.13 eV below the state with two unpaired electrons from which the search began, which is part of its gain on relaxing.", "At a charge of 0 the defect was also relaxed from the structure and spin that it has in DD-RSH-CAM, which gave no clearly lower state that it holds tightly.", "With r²SCAN+rVV10, VASP also relaxed the states that are stable or nearly so in a larger supercell, of 96 atoms whose images lie 15.0 Å apart, and corrected them likewise. That changed their energies by +0.07 eV at 0, +0.12 eV at −1 and +0.08 eV at −2. In that cell they and the perfect crystal were last relaxed with four k-points in place of one, which by itself changed their energies by up to 0.06 eV, except that a state with a trapped or a widely spread carrier kept one, and takes that change from a state without it. HSE06 wasn't run in that cell, and its energies at those charges are given the same changes. Any other charge takes the change of the nearest one that was repeated.", "As the Fermi level rises through the gap, the defect's charge goes from 0 to −1, then −2. (0/−1) lies 0.53 eV above the valence-band top and 0.56 eV below the conduction-band bottom. (−1/−2) lies 0.54 eV above the valence-band top and 0.55 eV below the conduction-band bottom. No positive state was found to be stable in the gap.", "Counting from the valence-band top, the study from r²SCAN+rVV10's energies, in the same gap, has (0/−2) at 0.56 eV.", "At a charge of −2, it has 4 Sb at 3.10 to 3.30 Å, 1 Ga at 3.38 Å and 1 Al at 3.74 Å, where Ga had 4 Sb at 2.65 Å, and lies 1.2 Å off the site, and one Sb atom has moved 1.5 Å away from the defect's site. At a charge of −1, with one unpaired electron and 37% of the atoms' spin on one Sb, it has 4 Sb at 3.11 to 3.31 Å, 2 Ga at 3.64 to 3.75 Å and 2 Al at 3.74 to 3.77 Å, where Ga had 4 Sb at 2.65 Å, and lies 1.2 Å off the site, and 2 Sb atoms have moved 0.9 to 1.1 Å away from the defect's site. At a charge of 0, it has 4 Sb at 3.07 to 3.29 Å, where Ga had 4 Sb at 2.65 Å, and lies 1.1 Å off the site, and 2 Sb atoms have moved 0.9 Å away from the defect's site.", "The defect's own relaxation in HSE06 gained 0.14 eV at 0, 0.02 eV at −1 and 0.02 eV at −2.", "At a charge of −1 the defect can capture an electron from the conduction-band bottom, which frees 0.55 eV. The atoms then move, by 11.4 amu^½ Å in mass-weighted distance, and give 0.28 eV to phonons, so the emission peaks at 0.27 eV. Of that relaxation, 0.04 eV is the correction for the cell's size, mostly for the ions' polarisation beyond it. The motion and its forces are only those within the cell. Any error in HSE06's gap passes into these energies. So this capture's relaxation probably includes a step from one well to another, which one pair of parabolas doesn't describe, and no phonon energy, Huang–Rhys factor, barrier or width is given. By these energies so much of what the capture frees goes to phonons that it would hardly give light, so its peak is only for information. This hybrid's light, as it's calculated here, wasn't checked against measurement. This capture's relaxation rests on one k-point in the first supercell, and has no usable check on more. ", "The charge −1 is stable by only 0.01 eV, which is within this method's error, so it may not be stable at all.", "The search can miss holes that are trapped on separate anions, and the hybrid was given a further start for them only where its notes say so, on one choice of atoms. So a state with several holes may lie lower than any here, by some tenths of an eV or more, which would move or add levels on the valence band's side.", "This K has no valence electron left to give once the defect's charge is −2, so at 0 the further holes are on the host's atoms."], "on DD-RSH-CAM": ["Our DFT code then relaxed the perfect cell and five of the defect's structures in DD-RSH-CAM, on the same lattice but without dispersion forces. The perfect cell's atoms moved by up to 0.02 Å, which gained 0.02 eV, and the defect's structures were given the same moves beforehand. The valence-band top and the gap of 1.16 eV are DD-RSH-CAM's by our DFT code for the crystal's own cell, whose atoms were relaxed likewise, but on a k-mesh and with its symmetry kept. That narrowed the gap by 0.01 eV. DD-RSH-CAM's share of exact exchange falls from 100% at short range to 8% at long range, which is the inverse of the crystal's electronic permittivity, and is half way between at 0.4 Å.", "At each structure's end our DFT code searched for a lower electronic state, with the net spin free. The atoms were held in that search, so it can miss a state that is lower only once they have moved. At a charge of 0 it found a state 0.14 eV lower, with a net moment of 0.0 μB, which isn't counted, since a carrier is in a band or a wide orbital there, which gains too much by exchange with itself in so small a cell.", "At a charge of 0 the defect was also relaxed from the structure and spin that it has in HSE06, which gave no clearly lower state that it holds tightly.", "With r²SCAN+rVV10, VASP also relaxed the states that are stable or nearly so in a larger supercell, of 96 atoms whose images lie 15.0 Å apart, and corrected them likewise. That changed their energies by +0.07 eV at 0, +0.12 eV at −1 and +0.08 eV at −2. In that cell they and the perfect crystal were last relaxed with four k-points in place of one, which by itself changed their energies by up to 0.06 eV, except that a state with a trapped or a widely spread carrier kept one, and takes that change from a state without it. DD-RSH-CAM wasn't run in that cell, and its energies at those charges are given the same changes. Any other charge takes the change of the nearest one that was repeated.", "As the Fermi level rises through the gap, the defect's charge goes from 0 to −1, then −2. (0/−1) lies 0.39 eV above the valence-band top and 0.77 eV below the conduction-band bottom. (−1/−2) lies 0.56 eV above the valence-band top and 0.60 eV below the conduction-band bottom. No positive state was found to be stable in the gap.", "Counting from the valence-band top, the study from r²SCAN+rVV10's energies, in HSE06's gap of 1.1 eV, has (0/−2) at 0.56 eV. That puts (0/−2) 0.53 eV below HSE06's conduction-band bottom.", "At a charge of −2, it has 4 Sb at 3.09 to 3.27 Å, 1 Ga at 3.36 Å and 1 Al at 3.73 Å, where Ga had 4 Sb at 2.66 Å, and lies 1.2 Å off the site, and one Sb atom has moved 1.5 Å away from the defect's site. At a charge of −1, with one unpaired electron and 47% of the atoms' spin on two Sb, it has 4 Sb at 3.11 to 3.29 Å, 2 Ga at 3.62 to 3.74 Å and 2 Al at 3.74 Å, where Ga had 4 Sb at 2.66 Å, and lies 1.2 Å off the site, and 2 Sb atoms have moved 0.9 to 1.1 Å away from the defect's site. At a charge of 0, with two unpaired electrons and 47% of the atoms' spin on two Sb, it has 4 Sb at 3.10 to 3.26 Å and 2 Al at 3.75 Å, where Ga had 4 Sb at 2.66 Å, and lies 1.1 Å off the site, and 2 Sb atoms have moved 0.9 to 1.0 Å away from the defect's site.", "The defect's own relaxation in DD-RSH-CAM gained 0.01 eV at 0, 0.01 eV at −1 and 0.01 eV at −2.", "At a charge of −1 the defect can capture an electron from the conduction-band bottom, which frees 0.60 eV. The atoms then move, by 11.8 amu^½ Å in mass-weighted distance, and give 0.28 eV to phonons, so the emission peaks at 0.32 eV. Of that relaxation, 0.04 eV is the correction for the cell's size, mostly for the ions' polarisation beyond it. The motion and its forces are only those within the cell. Any error in DD-RSH-CAM's gap passes into these energies. So this capture's relaxation probably includes a step from one well to another, which one pair of parabolas doesn't describe, and no phonon energy, Huang–Rhys factor, barrier or width is given. This hybrid's light, as it's calculated here, wasn't checked against measurement. This capture's relaxation rests on one k-point in the first supercell, and has no usable check on more. ", "These further numbers aren't settled. Another state at a charge of 0 isn't counted, since a carrier has a wide orbital, which in so small a cell gains too much by exchange with itself. If it is counted, then by DD-RSH-CAM's own states, at 0, −1 and −2, (0/−1) lies 0.56 eV above the valence-band top. The energy of so spread a hole depends on the cell. At its one k-point, the perfect crystal's highest filled level lies 0.19 eV below the valence-band top, and the hole gains up to 0.14 eV by exchange with itself.", "The charge −1 is stable by only 0.09 eV, which is within this method's error, so it may not be stable at all.", "The search can miss holes that are trapped on separate anions, and the hybrid was given a further start for them only where its notes say so, on one choice of atoms. So a state with several holes may lie lower than any here, by some tenths of an eV or more, which would move or add levels on the valence band's side."]}, "run_times": ["HSE06 single point, with a search for lower states, in our DFT code, 2 runs (48 atoms): 64 to 128 s each on 8 vCPUs (AMD EPYC).", "HSE06 relaxation, with a search for lower states, in our DFT code, 7 runs (48 atoms): 73 to 666 s each on 8 vCPUs (AMD EPYC, Intel Xeon).", "HSE06 band edges of the host in our DFT code (4 atoms): 7 s on 16 vCPUs (AMD EPYC).", "HSE06 relaxation of the host's own cell in our DFT code (4 atoms): 20 s on 8 vCPUs (Intel Xeon).", "HSE06 band edges of the host in our DFT code (4 atoms): 28 s on 8 vCPUs (Intel Xeon).", "DD-RSH-CAM single point, with a search for lower states, in our DFT code, 2 runs (48 atoms): 146 to 149 s each on 8 vCPUs (AMD EPYC).", "DD-RSH-CAM relaxation, with a search for lower states, in our DFT code, 7 runs (48 atoms): 109 to 1,260 s each on 8 vCPUs (AMD EPYC, Intel Xeon).", "DD-RSH-CAM band edges of the host in our DFT code (4 atoms): 7 s on 16 vCPUs (AMD EPYC).", "DD-RSH-CAM relaxation of the host's own cell in our DFT code (4 atoms): 11 s on 8 vCPUs (AMD EPYC).", "DD-RSH-CAM band edges of the host in our DFT code (4 atoms): 43 s on 8 vCPUs (Intel Xeon).", "HSE06 single point of a reference in our DFT code, 2 runs (1 to 4 atoms): 9 to 23 s each on 8 vCPUs (AMD EPYC).", "r²SCAN+rVV10 single point, with a search for lower states, in our DFT code, 3 runs (48 atoms): 30 to 86 s each on 8 vCPUs (AMD EPYC).", "r²SCAN+rVV10 single point of a reference in our DFT code, 2 runs (1 to 4 atoms): 3 to 6 s each on 8 vCPUs (AMD EPYC, Intel Xeon)."]}